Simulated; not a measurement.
{"defect": "S in place of O", "place": "6.6 Å into the amorphous Al₂O₃ from interface 1, monolayer MoS₂ under amorphous Al₂O₃", "stack": "amorphous Al₂O₃ on monolayer MoS₂", "series": ["S on the O site of amorphous Al₂O₃ in a stack of amorphous Al₂O₃ on monolayer MoS₂, by its depth at interface 1, monolayer MoS₂ under amorphous Al₂O₃"], "model": "The clean cell has 210 atoms and is 12.7 × 11.0 Å in the plane. It repeats 6 Å of monolayer MoS₂ and 13 Å of amorphous Al₂O₃, with no vacuum. The periodic stack alternates unstrained monolayer MoS₂ with amorphous Al₂O₃, whose outermost O atoms are 11 Å apart, across van der Waals gaps. The oxide's faces have 2.9 hydroxyl groups per nm². The oxide was melted and quenched alone, between flat walls, on the learned potential NEP89, and then annealed on the learned potential PET-MAD, while a restraint kept the film from polarising along the normal. This one was chosen from 8 that r²SCAN+rVV10 relaxed, by their energies, gaps, built-in fields and odd coordinations. r²SCAN+rVV10 aged it by keeping whichever of 168 local disturbances lowered it, and relaxed its atoms and its period. It is one model of many possible local structures. The disorder of so small a cell leaves a built-in field of about 0.4 V/nm in the film, in HSE06, which shifts its levels with depth.", "method": "Plane-wave PAW DFT in our DFT code, with waves that fade out about a cutoff of 510 eV and end at 561, the one k-point (¼, ¼, ¼) and 0.01 eV of Gaussian smearing. The meta-GGA r²SCAN and the screened hybrid HSE06 each relaxed all the atoms, at a fixed lattice. In this stack r²SCAN has rVV10 and HSE06 has D3(BJ), and the others have no dispersion. In the model that corrects for periodic images, the sheet has its bulk crystal's permittivities over one layer's spacing, and a further 0.6 Å of vacuum, with smoothed edges, parts it from the insulator on each side. That width was fitted to the far atoms' potentials in 58 charged states of such stacks with glasses, and in five with h-BN. The learned potential PET-MAD, which knows no charge, relaxed 48 starts near this site and proposed 23 forms. Rough neutral single points, and then the relaxed states' orbitals, suggested which charges could be stable with the Fermi level between about -0.8 and 3.7 eV on HSE06's scale below. No charge past ±4 was tried, nor past ±2 in a cell that differs from the clean one only by an O atom or an added H. This case is an exception, as its search went on to +6. r²SCAN relaxed the likeliest forms, and some that were built by rule, with the charge +6, +5, +4, +3, +2, +1 or 0. In each charge that it held, it also relaxed any new form among the lowest two that another learned potential found from those forms and 32 or more distortions. That search had two rounds, whose starts and forms are counted together, repeats included. The second had more and other distortions, and handed up to twice as many forms to r²SCAN. There were also starts with the guest bonded to nearby O atoms, as nitrite, sulfite or selenite, and with any H of its own as a proton beside it. HSE06 relaxed the lowest of them and further starts, with the charge +6, +5, +4, +3, +2, +1 or 0. Each charge's lowest state was then solved again, in every functional, with a free spin and a search for lower electronic states. A charge counts only if it stays at the defect. Its periodic images are removed by this study's own solution of Komsa and Pasquarello's model, with a Gaussian charge and a fitted dipole between layers of calculated permittivity, lined up at the far atoms. As a check, HSE06 relaxed each state again in a cell of twice the area, without that search. A layer's band edges are calculated apart, in the same functional on a k-mesh, and lined up by the potential at its inner atoms. They are the bulk material's, and lack a thin layer's confinement, though a monolayer's are those of the lone sheet. A crystal's have r²SCAN's shift from spin–orbit coupling, which nothing else has, and a glass's lie in the tails of its bands. No energy has vibrations or temperature.", "known_errors": "Against 10 measured levels of dangling bonds at Si and SiC under SiO₂, HSE06 was 0.58 eV off on average (28% of the gap). That failed our check, as it did no better between like cases than predicting no change. On Si its +1/0 levels were on average 0.31 eV too low (28%), and its 0/−1 levels 0.13 eV too high (12%). On SiC those of a C adatom over a second-layer C, which may not be the measured centre, were 2.01 eV too high (62%). Against 46 measured levels of main-group defects in bulk crystals, placed in the middle of such stacks' channels, HSE06 gave a value for 43, and was 0.13 eV off on average (7% of the gap). That missed our marks, but beat predicting no change between like cases. Against 24 measured levels of transition metals placed likewise, HSE06 was 0.18 eV off on average (13% of the gap). That passed our check. Against 9 measured levels in insulators, which are less surely assigned, HSE06 gave a value for 7, and was 0.54 eV off on average (8% of the insulator's calculated gap), mostly too low. That missed our marks, but beat predicting no change between like cases. Against 36 measured valence offsets at insulators, HSE06 was 0.73 eV off on average (36% of their size), mostly too low. That missed our marks, but beat predicting no change between like cases. HSE06's isotropic hyperfine couplings were a median of 22% from 9 measured ones. That missed our marks, but beat predicting no change between like cases. This stack's HSE06 barrier for holes from MoS₂ into amorphous Al₂O₃, as a mean over its interfaces, is 2.48 eV (75%) under one laboratory's measurement, which was probably on sapphire. A 4×4 k-mesh moved r²SCAN's formation energies of seven defects by up to 0.03 eV (about 1%) in a stack on Si that is 12 Å wide, and a Si vacancy's by 0.18 eV (about 5%) in one of 11 Å. The search for forms had one round unless the method says two, and it can miss a lower one, above all in a glass. After one round, a harder search put some charge over 0.1 eV lower in r²SCAN in 18 of 70 random defects, by 0.55 eV on average (19% of those formation energies) and up to 1.3. After two, a third round did so in 8 of 50 others, by 0.47 eV on average (23% of those formation energies) and up to 1.0. A state with fewer than two unpaired electrons had our DFT code's light search for lower electronic states, and its standard one lowered none of 180 such states. In 139 defects, VASP's r²SCAN levels on the same structures differed by 0.02 eV on average (0.8% of the first layer's HSE06 gap).", "notes": ["In HSE06 these atoms have left their sites in the clean stack, by up to 3.7 Å: in charge +6, S211, Al75, O144 and O195; in charge +4, S211, Al75, O144, O159 and O195; in charge +2, S211 and O195. The energies and levels of such a charge include that rearrangement.", "In HSE06's charge +6, +4 and +2 the stack has rebonded well beyond the defect, and an atom over 5 Å away has moved by over 1 Å. Its energy and levels include that rearrangement.", "In HSE06's charge +6 and +4 the whole sheet has slid along the film, as only so small a cell allows. That is in its energy.", "In HSE06's charge +6 and +4 the atoms that have moved or rebonded reach nearly or right across the cell, so that form may need its own periodic images. ", "In HSE06 the far atoms' potential fits the model of charge +6 and +4 poorly, so its correction is less sure.", "The defect may have further levels in its own layer's wider gap, since a charge whose orbital lies in the bands of monolayer MoS₂ can't be kept on it here.", "A level within about 1 eV of an edge of amorphous Al₂O₃ may be that of a carrier which the glass traps by itself, beside the defect.", "At a level outside the gap of monolayer MoS₂, one of the two charges would in time give its carrier to those bands. It stays at the defect here, since this thin cell's gap is wider or its own atoms hold it.", "In the cell of twice the area, the stack rearranged far from the defect in charge +2, so that gives no check."], "conventions": "Edges, levels and orbitals count from each functional's own valence edge of monolayer MoS₂, where that layer comes nearest to the defect. A formation energy has the Fermi level there, and exchanges atoms with orthorhombic S₈ and O₂ molecules. A solid element has its r²SCAN structure, a dense k-mesh, and no spin unless it's Cr, Mn, Fe, Co or Ni. Atoms keep their numbers in the clean stack. The near atoms' places count from the defect's centre, with z across the layers. Each is at its periodic image nearest that, so a bond may cross the cell's edge. An IAO charge is an atom's charge in our DFT code's intrinsic atomic orbitals. A distortion leaves out any shift of the whole sheet against the film.", "the_site_in_the_clean_stack_in_HSE06": {"atoms": [{"atom": "O147", "bonds_angstrom": ["Al 1.797", "Al 1.850", "Al 1.902"], "bond_angles_degrees": [95.5, 125.9, 137.2], "iao_charge": -0.88}]}, "band_edges_eV": {"HSE06": {"monolayer MoS₂": {"valence": 0.0, "conduction": 2.12}, "amorphous Al₂O₃": {"valence": -0.84, "conduction": 4.6}}, "HISS": {"monolayer MoS₂": {"valence": 0.0, "conduction": 2.14}, "amorphous Al₂O₃": {"valence": -1.36, "conduction": 5.15}}, "TASK": {"monolayer MoS₂": {"valence": 0.0, "conduction": 1.76}, "amorphous Al₂O₃": {"valence": -0.32, "conduction": 5.8}}, "r²SCAN": {"monolayer MoS₂": {"valence": 0.0, "conduction": 1.73}, "amorphous Al₂O₃": {"valence": -0.33, "conduction": 3.96}}}, "lowest held charges as the Fermi level rises through the gap of monolayer MoS₂": {"HSE06": ["+4", "0"], "HISS": ["+4", "+2", "0"], "TASK": ["+4", "0"], "r²SCAN": ["+4", "0"]}, "charge_transition_levels": [{"charges": "+6/+4", "eV": {"HSE06": -0.28, "HISS": -0.27, "TASK": -0.51}, "against monolayer MoS₂": {"under the valence edge": ["HSE06", "HISS", "TASK"]}, "in_HSE06": {"both_charges_can_be_the_lowest": true, "note": "The two charges differ in their bonds, so the distortion and any relaxation energy include that rebonding, which may have a barrier.", "from the edges of monolayer MoS₂, eV": {"over_valence": -0.28, "under_conduction": 2.4}, "from the edges of amorphous Al₂O₃, eV": {"over_valence": 0.56, "under_conduction": 4.88}}}, {"charges": "+4/+2", "eV": {"HSE06": 0.87, "HISS": 0.94, "TASK": 0.7, "r²SCAN": 0.54}, "against monolayer MoS₂": {"in the gap": ["HSE06", "HISS", "TASK", "r²SCAN"]}, "in_HSE06": {"both_charges_can_be_the_lowest": false, "note": "The two charges differ in their bonds, so the distortion and any relaxation energy include that rebonding, which may have a barrier.", "from the edges of monolayer MoS₂, eV": {"over_valence": 0.87, "under_conduction": 1.25}, "from the edges of amorphous Al₂O₃, eV": {"over_valence": 1.7, "under_conduction": 3.73}}}, {"charges": "+4/0", "eV": {"HSE06": 0.83, "HISS": 0.95, "TASK": 0.53, "r²SCAN": 0.48}, "against monolayer MoS₂": {"in the gap": ["HSE06", "HISS", "TASK", "r²SCAN"]}, "in_HSE06": {"both_charges_can_be_the_lowest": true, "note": "The two charges differ in their bonds, so the distortion and any relaxation energy include that rebonding, which may have a barrier.", "from the edges of monolayer MoS₂, eV": {"over_valence": 0.83, "under_conduction": 1.29}, "from the edges of amorphous Al₂O₃, eV": {"over_valence": 1.67, "under_conduction": 3.77}}}, {"charges": "+2/+1", "eV": {"HSE06": 1.67, "HISS": 1.92, "TASK": 1.69, "r²SCAN": 1.19}, "against monolayer MoS₂": {"in the gap": ["HSE06", "HISS", "TASK", "r²SCAN"]}, "in_HSE06": {"both_charges_can_be_the_lowest": false, "note": "The two charges differ in their bonds, so the distortion and any relaxation energy include that rebonding, which may have a barrier.", "from the edges of monolayer MoS₂, eV": {"over_valence": 1.67, "under_conduction": 0.45}, "from the edges of amorphous Al₂O₃, eV": {"over_valence": 2.5, "under_conduction": 2.94}}}, {"charges": "+1/0", "eV": {"HSE06": -0.07, "HISS": 0.0, "TASK": -0.99, "r²SCAN": -0.34}, "against monolayer MoS₂": {"under the valence edge": ["HSE06", "TASK", "r²SCAN"], "in the gap": ["HISS"]}, "in_HSE06": {"both_charges_can_be_the_lowest": false, "note": "The two charges differ in their bonds, so the distortion and any relaxation energy include that rebonding, which may have a barrier.", "note_on_the_distortion": "Its largest move is O144's, about 6 Å from the defect, and may be a rearrangement of the stack's own. The atoms within 5 Å of the defect give 6.9 Å√u.", "from the edges of monolayer MoS₂, eV": {"over_valence": -0.07, "under_conduction": 2.19}, "from the edges of amorphous Al₂O₃, eV": {"over_valence": 0.77, "under_conduction": 4.67}, "at the fixed atoms of charge +1": {"vertical_level_eV": 1.58, "relaxation_energy_eV": 1.65}, "eV in a cell of twice the area": -0.04}}], "U = E(q+1) + E(q−1) − 2E(q), in eV, by q": {"+1": {"HSE06": -1.74, "HISS": -1.92, "TASK": -2.68, "r²SCAN": -1.53}}, "charge_states": [{"charge": "+6", "in_HSE06": {"net_spin_moment_mu_B": 0, "atoms": [{"atom": "S211", "bonds_angstrom": {"O150": 1.469, "O195": 1.58, "O159": 1.597}, "bond_angles_degrees": [91.1, 101.5, 105.0], "iao_charge": 1.74}, {"atom": "Al50", "bonds_angstrom": {"O186": 1.756, "O172": 1.76, "O155": 1.824, "O196": 1.883}, "bond_angles_degrees": [88.3, 99.8, 106.0, 108.0, 113.8, 132.1], "iao_charge": 1.36, "iao_charge_in_the_clean_stack": 1.32}, {"atom": "O120", "bonds_angstrom": {"Al73": 1.746, "Al83": 1.832, "Al80": 1.954}, "bond_angles_degrees": [97.5, 109.9, 116.1], "iao_charge": -0.89, "iao_charge_in_the_clean_stack": -0.86}, {"atom": "Al52", "bonds_angstrom": {"O163": 1.781, "O193": 1.8, "O167": 1.855, "O127": 1.921}, "bond_angles_degrees": [81.1, 83.9, 97.7, 98.7, 136.8, 163.0], "iao_charge": 1.3, "iao_charge_in_the_clean_stack": 1.33}, {"atom": "O159", "bonds_angstrom": {"S211": 1.597, "Al76": 1.858, "Al103": 2.016}, "bond_angles_degrees": [97.3, 119.4, 139.8], "iao_charge": -0.76, "iao_charge_in_the_clean_stack": -0.88}, {"atom": "Al59", "bonds_angstrom": {"O118": 1.755, "O115": 1.763, "O117": 1.779, "O185": 1.808}, "bond_angles_degrees": [87.6, 104.8, 109.7, 114.2, 116.4, 122.4], "iao_charge": 1.39, "iao_charge_in_the_clean_stack": 1.34}, {"atom": "O195", "bonds_angstrom": {"S211": 1.58, "Al79": 1.794, "Al76": 2.069}, "bond_angles_degrees": [89.8, 129.7, 139.7], "iao_charge": -0.77, "iao_charge_in_the_clean_stack": -0.92}, {"atom": "Al60", "bonds_angstrom": {"O154": 1.707, "O140": 1.759, "O115": 1.781, "O148": 1.821}, "bond_angles_degrees": [105.4, 107.6, 107.9, 110.7, 112.3, 112.9], "iao_charge": 1.37, "iao_charge_in_the_clean_stack": 1.33}], "new_bonds_angstrom": {"Al49–O129": 1.81, "Al58–O141": 1.98, "Al65–O173": 1.98, "Al71–O125": 1.9, "Al71–O149": 1.89, "Al75–O185": 1.85, "Al76–O127": 1.88, "Al76–O195": 2.07, "Al79–O133": 1.78, "Al79–O195": 1.79, "Al82–O137": 2.21, "Al83–O126": 1.98, "Al97–O144": 1.9, "Al98–O145": 1.91, "Al99–O135": 1.97, "O150–S211": 1.47, "O159–S211": 1.6, "O195–S211": 1.58}, "broken_bonds_angstrom": {"Al50–O120": 2.73, "Al52–O159": 3.34, "Al59–O195": 4.94, "Al60–O195": 3.09, "Al68–O133": 3.39, "Al68–O145": 3.07, "Al71–O185": 3.69, "Al73–O144": 3.29, "Al73–O190": 2.79, "Al76–O150": 2.95, "Al79–O128": 3.23, "Al79–O150": 3.73, "Al80–O149": 2.4, "Al81–O170": 2.63, "Al87–O129": 2.69, "Al93–O195": 4.35, "Al100–O145": 3.83, "Al101–O148": 3.26, "Al108–O135": 2.66}, "largest_move_of_a_host_atom_angstrom": {"within 5 Å": 3.74, "beyond": 1.73}, "included_correction_for_periodic_images_eV": 3.62, "near_atoms_angstrom": {"O195": [0.64, -0.19, -0.61], "Al79": [-0.5, -0.78, 0.65], "O133": [-0.39, 0.62, 1.75], "S211": [2.21, -0.05, -0.56], "O148": [-1.02, -2.24, -0.38], "O181": [-2.11, 1.44, -0.34], "Al76": [0.68, 0.23, -2.63], "O112": [-0.73, -1.7, 2.13], "O151": [1.56, 2.36, 0.93], "O159": [2.2, 0.92, -1.82], "Al62": [0.33, 2.22, 2.22], "O182": [-0.71, 1.24, -2.84], "O140": [0.53, -1.51, -2.77], "O150": [2.73, -1.29, -1.15], "Al60": [-2.36, -2.19], "Al89": [0.07, -0.29, 3.34], "Al87": [-1.63, 2.35, -1.83], "Al75": [-3.6, 0.36, -0.24], "O185": [-3.73, -1.49, -0.12], "O115": [-2.41, -1.65, -2.81], "Al103": [3.27, 2.63, -1.77], "O127": [0.95, 0.25, -4.49], "Al59": [-3.93, -1.55, -1.92], "O117": [-4.3, 0.19, -1.86], "O154": [-0.82, -3.97, -2.75], "O196": [-3.79, 3.9, 0.62], "O167": [2.85, -1.27, -4.8], "Al83": [-4.83, 1.8, -2.58], "Al52": [2.75, 0.56, -5.09], "Al73": [5.73, 1.07, -0.71], "O163": [4.3, -4.36], "O193": [2.14, 2.21, -5.47], "O118": [-5.06, -2.73, -2.55], "O120": [-5.78, 2.29, -1.09], "O172": [-5.93, 2.49, 2.28], "Al50": [-5.59, 3.81, 1.17], "Al80": [6.22, 3.99, -1.78], "O155": [6.08, 4.64, -0.09], "O186": [-5.69, 5.28, 2.13]}}, "higher_forms_without_the_electronic_search": {"HSE06": [{"eV_higher": 1.61, "net_spin_moment_mu_B": 0, "new_bonds_angstrom": {"Al49–O129": 2.08, "Al58–O141": 1.99, "Al65–O173": 2.01, "Al71–O125": 1.87, "Al71–O149": 2.05, "Al75–O195": 1.85, "Al76–O195": 1.79, "Al79–O133": 1.82, "Al79–O195": 1.74, "Al97–O144": 1.91, "Al98–O145": 2.1, "Al99–O135": 2.0, "O111–S211": 1.7, "O150–S211": 1.46, "O159–S211": 1.5}, "broken_bonds_angstrom": {"Al50–O120": 3.0, "Al52–O159": 4.07, "Al59–O195": 3.11, "Al60–O195": 2.7, "Al61–O184": 2.52, "Al68–O133": 3.39, "Al68–O145": 3.12, "Al71–O185": 3.61, "Al73–O111": 2.51, "Al73–O144": 2.97, "Al76–O150": 3.35, "Al79–O128": 3.4, "Al79–O150": 4.5, "Al93–O195": 4.03, "Al100–O145": 3.98, "Al101–O148": 2.89, "Al103–O159": 2.87, "Al104–O155": 2.5}}]}}, {"charge": "+4", "formation_energy_eV": {"HSE06": 0.48, "HISS": 0.35, "r²SCAN": 2.24}, "in_HSE06": {"net_spin_moment_mu_B": 0, "atoms": [{"atom": "S211", "bonds_angstrom": {"O150": 1.556, "O159": 1.601, "Al79": 2.418}, "bond_angles_degrees": [98.8, 101.0, 114.7], "iao_charge": 0.99}, {"atom": "Al50", "bonds_angstrom": {"O186": 1.743, "O172": 1.745, "O155": 1.778, "O196": 1.833}, "bond_angles_degrees": [92.1, 98.9, 107.8, 109.4, 110.7, 131.2], "iao_charge": 1.36, "iao_charge_in_the_clean_stack": 1.32}, {"atom": "O120", "bonds_angstrom": {"Al73": 1.744, "Al83": 1.802, "Al80": 1.93}, "bond_angles_degrees": [104.8, 110.9, 113.8], "iao_charge": -0.89, "iao_charge_in_the_clean_stack": -0.86}, {"atom": "Al52", "bonds_angstrom": {"O193": 1.799, "O163": 1.803, "O127": 1.826, "O167": 1.841}, "bond_angles_degrees": [83.6, 88.2, 92.5, 96.8, 155.4, 170.6], "iao_charge": 1.33, "iao_charge_in_the_clean_stack": 1.33}, {"atom": "O159", "bonds_angstrom": {"S211": 1.601, "Al76": 1.767}, "bond_angles_degrees": [104.8], "iao_charge": -0.77, "iao_charge_in_the_clean_stack": -0.88}, {"atom": "Al59", "bonds_angstrom": {"O185": 1.748, "O115": 1.771, "O118": 1.78, "O117": 1.78}, "bond_angles_degrees": [93.6, 98.8, 104.5, 113.7, 119.2, 125.7], "iao_charge": 1.37, "iao_charge_in_the_clean_stack": 1.34}, {"atom": "O195", "bonds_angstrom": {"Al79": 1.775, "Al76": 1.793, "Al75": 1.828}, "bond_angles_degrees": [106.4, 118.8, 129.3], "iao_charge": -0.88, "iao_charge_in_the_clean_stack": -0.92}, {"atom": "Al60", "bonds_angstrom": {"O154": 1.734, "O140": 1.773, "O115": 1.786, "O148": 1.79}, "bond_angles_degrees": [99.2, 104.0, 108.5, 108.8, 112.4, 123.8], "iao_charge": 1.37, "iao_charge_in_the_clean_stack": 1.33}], "new_bonds_angstrom": {"Al49–O129": 2.08, "Al58–O141": 1.99, "Al71–O125": 1.9, "Al71–O149": 1.95, "Al75–O185": 2.25, "Al75–O195": 1.83, "Al76–O195": 1.79, "Al79–O133": 1.89, "Al79–O195": 1.77, "Al79–S211": 2.42, "Al97–O144": 1.96, "Al98–O145": 2.02, "Al99–O135": 1.98, "O150–S211": 1.56, "O159–S211": 1.6}, "broken_bonds_angstrom": {"Al50–O120": 2.86, "Al52–O159": 4.08, "Al59–O195": 3.16, "Al60–O195": 2.55, "Al61–O184": 2.6, "Al68–O133": 3.34, "Al68–O145": 3.04, "Al71–O185": 3.64, "Al73–O144": 3.23, "Al73–O190": 2.69, "Al76–O150": 3.11, "Al79–O128": 3.18, "Al79–O150": 3.38, "Al80–O149": 2.33, "Al93–O195": 3.94, "Al100–O145": 3.82, "Al101–O148": 2.82, "Al103–O159": 2.78, "Al104–O155": 2.35}, "largest_move_of_a_host_atom_angstrom": {"within 5 Å": 2.5, "beyond": 1.6}, "localised_orbitals": [{"eV": -1.56, "spin": "both", "filling": 1.0, "share_on_the_near_atoms": 0.94, "largest_shares": {"S211": 0.44, "O150": 0.18, "O159": 0.11, "Al79": 0.07}}], "included_correction_for_periodic_images_eV": 1.66, "near_atoms_angstrom": {"Al79": [-0.41, -0.94, 0.62], "O195": [-1.31, -0.21, -0.73], "S211": [1.79, -0.28, -0.13], "O133": [-0.27, 0.56, 1.75], "Al76": [-0.09, 0.3, -1.94], "O159": [1.36, -1.13], "O148": [-0.75, -2.59, -0.29], "O112": [-0.67, -1.76, 2.18], "O140": [0.26, -1.26, -2.66], "O150": [2.47, -1.27, -1.12], "Al75": [-2.98, 0.47, -0.41], "O181": [-2.15, 2.14, -0.54], "O151": [1.66, 2.36, 1.11], "Al62": [0.36, 2.16, 2.29], "Al60": [-0.99, -2.37, -2.05], "Al89": [0.16, -0.35, 3.3], "O182": [-0.73, 1.54, -2.91], "Al87": [-1.59, 2.83, -2.07], "O185": [-3.64, -1.65, -0.06], "O115": [-2.5, -1.76, -2.78], "O117": [-4.1, 0.18, -1.81], "Al59": [-3.95, -1.6, -1.78], "O127": [0.91, 0.25, -4.77], "O154": [-0.92, -3.92, -2.82], "O167": [2.87, -1.18, -4.55], "O196": [-3.76, 3.97, 0.72], "Al83": [-4.73, 1.66, -2.62], "Al52": [2.69, 0.6, -4.98], "Al73": [5.74, 1.14, -0.8], "O120": [-5.71, 2.28, -1.24], "O163": [4.33, 1.13, -4.45], "O118": [-5.11, -2.75, -2.49], "O193": [2.24, 2.26, -5.51], "O172": [-5.79, 2.43, 2.2], "Al50": [-5.53, 3.81, 1.16], "O155": [6.16, 4.5, -0.13], "Al80": [6.31, 3.98, -1.84], "O186": [-5.69, 5.25, 2.14]}}}, {"charge": "+2", "formation_energy_eV": {"HSE06": 2.22, "HISS": 2.23, "r²SCAN": 3.32}, "in_HSE06": {"net_spin_moment_mu_B": 0, "atoms": [{"atom": "S211", "bonds_angstrom": {"O150": 1.628, "Al79": 2.282, "Al76": 2.339}, "bond_angles_degrees": [78.3, 99.0, 113.9], "iao_charge": 0.29}, {"atom": "Al50", "bonds_angstrom": {"O172": 1.747, "O186": 1.749, "O155": 1.815, "O196": 1.851}, "bond_angles_degrees": [88.4, 97.1, 102.1, 110.8, 114.0, 132.0], "iao_charge": 1.35, "iao_charge_in_the_clean_stack": 1.32}, {"atom": "O120", "bonds_angstrom": {"Al73": 1.761, "Al83": 1.854, "Al80": 1.979}, "bond_angles_degrees": [103.7, 106.5, 115.0], "iao_charge": -0.88, "iao_charge_in_the_clean_stack": -0.86}, {"atom": "Al60", "bonds_angstrom": {"O154": 1.739, "O140": 1.754, "O115": 1.79, "O148": 1.796}, "bond_angles_degrees": [101.9, 103.3, 105.3, 111.8, 113.3, 121.1], "iao_charge": 1.37, "iao_charge_in_the_clean_stack": 1.33}, {"atom": "O195", "bonds_angstrom": {"Al75": 1.719, "Al79": 1.728, "Al59": 2.076}, "bond_angles_degrees": [86.4, 120.0, 151.2], "iao_charge": -0.92, "iao_charge_in_the_clean_stack": -0.92}, {"atom": "Al68", "bonds_angstrom": {"O189": 1.744, "O179": 1.791, "O157": 1.804, "O145": 2.003, "O164": 2.068}, "iao_charge": 1.36, "iao_charge_in_the_clean_stack": 1.29}, {"atom": "O133", "bonds_angstrom": {"Al62": 1.793, "Al89": 1.854, "Al79": 1.997}, "bond_angles_degrees": [93.2, 94.9, 153.4], "iao_charge": -0.91, "iao_charge_in_the_clean_stack": -0.89}, {"atom": "Al73", "bonds_angstrom": {"O139": 1.745, "O120": 1.761, "O111": 1.784, "O177": 1.816}, "bond_angles_degrees": [94.3, 103.5, 104.3, 104.6, 122.2, 125.3], "iao_charge": 1.34, "iao_charge_in_the_clean_stack": 1.29}], "new_bonds_angstrom": {"Al49–O129": 2.04, "Al58–O141": 2.06, "Al75–O195": 1.72, "Al76–O127": 2.25, "Al76–S211": 2.34, "Al79–O133": 2.0, "Al79–O195": 1.73, "Al79–S211": 2.28, "Al83–O126": 2.19, "Al99–O135": 1.97, "O150–S211": 1.63}, "broken_bonds_angstrom": {"Al50–O120": 2.6, "Al60–O195": 2.7, "Al68–O133": 3.02, "Al73–O144": 3.35, "Al73–O190": 2.58, "Al76–O150": 2.56, "Al79–O128": 3.34, "Al79–O150": 3.3, "Al93–O195": 3.48, "Al100–O145": 3.19, "Al101–O148": 2.74, "Al108–O135": 2.49}, "largest_move_of_a_host_atom_angstrom": {"within 5 Å": 1.86, "beyond": 1.19}, "localised_orbitals": [{"eV": -1.24, "spin": "both", "filling": 1.0, "share_on_the_near_atoms": 0.71, "largest_shares": {"S211": 0.31, "O150": 0.19, "Al79": 0.06}}, {"eV": -1.05, "spin": "both", "filling": 1.0, "share_on_the_near_atoms": 0.95, "largest_shares": {"S211": 0.4, "O150": 0.34}}], "included_correction_for_periodic_images_eV": 0.4, "near_atoms_angstrom": {"Al79": [-0.54, -1.07, 0.54], "S211": [1.5, -0.32, -0.16], "O133": [-0.38, 0.55, 1.7], "O195": [-1.98, -0.74, -0.35], "Al76": [0.94, 0.26, -2.36], "O148": [-0.62, -2.77, -0.36], "O112": [-0.66, -1.86, 2.14], "O150": [2.34, -1.42, -1.02], "O181": [-2.05, 2.08, -0.27], "O151": [1.62, 2.34, 0.99], "Al75": [-2.96, 0.61, 0.05], "O182": [-0.45, 1.31, -2.71], "Al62": [0.43, 2.06, 2.24], "O140": [0.48, -1.43, -2.73], "Al89": [0.11, -0.43, 3.19], "Al60": [-0.82, -2.43, -2.11], "Al87": [-1.46, 2.58, -1.95], "O145": [-3.56, 0.44, 1.67], "O115": [-2.32, -1.7, -2.75], "Al59": [-3.57, -1.37, -1.54], "O157": [-1.61, -0.29, 3.9], "O179": [-2.38, 2.52, 2.65], "O111": [4.07, 1.64, -0.38], "Al68": [-2.81, 0.97, 3.45], "O154": [-0.86, -4.02, -2.83], "Al83": [-4.64, 1.53, -2.39], "O196": [-3.73, 3.96, 0.67], "O177": [5.25, -0.17, -1.9], "O164": [-2.2, 2.13, 5.05], "Al73": [5.75, 1.16, -0.76], "O189": [-4.5, 0.98, 3.89], "O120": [-5.67, 2.33, -1.07], "O139": [6.28, 0.3, 0.66], "O172": [-5.75, 2.33, 2.22], "Al50": [-5.5, 3.68, 1.14], "O155": [6.08, 4.52, -0.02], "Al80": [-6.29, 4.06, -1.82], "O186": [-5.66, 5.04, 2.22]}}, "higher_forms_without_the_electronic_search": {"r²SCAN": [{"eV_higher": 0.81, "net_spin_moment_mu_B": 0, "new_bonds_angstrom": {"Al49–O129": 2.11, "Al58–O141": 2.12, "Al75–S211": 2.24, "Al76–S211": 2.59, "Al79–S211": 2.33, "Al99–O135": 2.1, "O133–S211": 1.67}, "broken_bonds_angstrom": {"Al68–O133": 2.93, "Al100–O145": 2.79, "Al108–O135": 2.58}}, {"eV_higher": 1.15, "net_spin_moment_mu_B": 0, "new_bonds_angstrom": {"Al49–O129": 2.11, "Al58–O141": 2.12, "Al67–O173": 2.1, "Al75–S211": 2.23, "Al76–S211": 2.45, "Al99–O135": 2.1, "O112–S211": 1.73}, "broken_bonds_angstrom": {"Al100–O112": 3.95, "Al100–O145": 3.09, "Al107–O112": 3.21, "Al107–O128": 2.98, "Al108–O135": 2.57}}]}}, {"charge": "+1", "formation_energy_eV": {"HSE06": 3.89, "HISS": 4.15, "r²SCAN": 4.51}, "in_HSE06": {"net_spin_moment_mu_B": 1, "atoms": [{"atom": "S211", "bonds_angstrom": {"Al75": 2.206, "Al79": 2.304, "Al76": 2.353}, "bond_angles_degrees": [84.4, 127.8, 133.2], "iao_charge": -0.02}, {"atom": "Al100", "bonds_angstrom": {"O157": 1.687, "O170": 1.687, "O166": 1.723}, "bond_angles_degrees": [111.3, 114.5, 134.1], "iao_charge": 1.46, "iao_charge_in_the_clean_stack": 1.35}, {"atom": "O112", "bonds_angstrom": {"Al89": 1.795, "Al107": 1.84, "Al79": 1.866}, "bond_angles_degrees": [98.1, 109.5, 118.5], "iao_charge": -0.91, "iao_charge_in_the_clean_stack": -0.87}, {"atom": "O145", "bonds_angstrom": {"Al75": 1.711, "Al78": 1.832, "Al68": 1.949}, "bond_angles_degrees": [98.6, 113.7, 127.8], "iao_charge": -0.88, "iao_charge_in_the_clean_stack": -0.83}, {"atom": "Al107", "bonds_angstrom": {"O143": 1.814, "O112": 1.84, "O138": 1.892, "O166": 1.906, "O130": 1.942}, "iao_charge": 1.31, "iao_charge_in_the_clean_stack": 1.3}, {"atom": "O128", "bonds_angstrom": {"Al79": 1.816, "Al101": 1.827, "Al67": 1.856}, "bond_angles_degrees": [93.2, 102.9, 129.4], "iao_charge": -0.89, "iao_charge_in_the_clean_stack": -0.87}, {"atom": "Al108", "bonds_angstrom": {"O178": 1.73, "O183": 1.771, "O184": 1.821, "O137": 1.854, "O116": 1.922}, "iao_charge": 1.3, "iao_charge_in_the_clean_stack": 1.26}, {"atom": "O135", "bonds_angstrom": {"Al61": 1.781, "Al87": 1.787, "Al99": 2.083}, "bond_angles_degrees": [95.4, 103.7, 148.1], "iao_charge": -0.91, "iao_charge_in_the_clean_stack": -0.92}], "new_bonds_angstrom": {"Al49–O129": 2.14, "Al58–O141": 2.08, "Al75–S211": 2.21, "Al76–S211": 2.35, "Al79–S211": 2.3, "Al99–O135": 2.08}, "broken_bonds_angstrom": {"Al100–O112": 2.84, "Al100–O145": 3.01, "Al107–O128": 2.47, "Al108–O135": 2.53}, "largest_move_of_a_host_atom_angstrom": {"within 5 Å": 0.73, "beyond": 0.49}, "hirshfeld_spins": {"S211": 0.56, "O133": 0.21}, "hyperfine_couplings_MHz": [{"atom": "S211", "isotope": "S-33", "isotropic": 71.3, "principal_values": [5.8, 6.1, 202.0]}, {"atom": "O133", "isotope": "O-17", "isotropic": -84.3, "principal_values": [-160.0, -46.7, -46.2]}, {"atom": "O182", "isotope": "O-17", "isotropic": -7.9, "principal_values": [-15.7, -4.0, -3.9]}, {"atom": "O140", "isotope": "O-17", "isotropic": -6.2, "principal_values": [-14.0, -2.3, -2.3]}], "localised_orbitals": [{"eV": 0.87, "spin": "down", "filling": 0.0, "share_on_the_near_atoms": 0.94, "largest_shares": {"S211": 0.55, "O133": 0.2}}], "included_correction_for_periodic_images_eV": 0.12, "near_atoms_angstrom": {"S211": [-0.25, 0.07, -0.02], "Al79": [-1.76, 0.52], "Al76": [0.11, -1.98], "O150": [2.12, -0.91, -0.68], "Al75": [-2.4, 0.52, 0.2], "O133": [-0.69, 0.94, 2.23], "O112": [-0.06, -1.76, 2.03], "O151": [1.67, 2.26, 1.0], "O182": [-0.33, 1.19, -2.71], "O181": [-2.08, 2.18, -0.31], "O140": [0.53, -1.46, -2.69], "O148": [0.25, -3.08, -0.41], "Al62": [0.56, 2.15, 2.36], "Al60": [-0.81, -2.5, -1.98], "Al89": [0.17, -0.47, 3.25], "O195": [-2.07, -2.53, -0.6], "Al87": [-1.34, 2.51, -1.99], "O145": [-3.24, 0.18, 1.65], "O135": [0.04, 3.41, -1.29], "O128": [2.09, -2.98, 1.36], "Al61": [1.02, 3.8, 0.15], "Al68": [-2.46, 1.01, 3.23], "O157": [-1.51, -0.44, 4.04], "Al107": [0.34, -3.2, 3.09], "Al101": [1.4, -4.38, 0.42], "O138": [1.31, -1.87, 4.03], "O130": [-0.14, -4.43, 1.67], "Al100": [-2.36, -1.85, 3.69], "O116": [2.86, 3.85, -0.61], "O183": [2.6, 3.35, -3.03], "Al67": [3.93, -3.24, 1.22], "O166": [-1.38, -3.25, 3.91], "Al78": [-5.01, 0.49, 2.02], "O170": [-3.91, -2.18, 3.1], "Al108": [2.03, 4.74, -2.09], "O184": [0.91, -5.48, -0.88], "Al99": [-0.56, 5.27, -2.0], "O137": [0.78, 4.95, -3.45], "O143": [0.97, -4.73, 3.84], "O178": [3.05, -4.97, -2.65]}}, "change of HSE06's formation energy in a cell of twice the area, eV": 0.03, "higher_forms_without_the_electronic_search": {"r²SCAN": [{"eV_higher": 0.04, "net_spin_moment_mu_B": 1, "new_bonds_angstrom": {"Al49–O129": 2.15, "Al58–O141": 2.12, "Al75–S211": 2.22, "Al76–S211": 2.37, "Al79–S211": 2.26, "Al99–O135": 2.12}, "broken_bonds_angstrom": {"Al100–O145": 2.76, "Al108–O135": 2.52}}]}}, {"charge": "0", "formation_energy_eV": {"HSE06": 3.82, "HISS": 4.15, "r²SCAN": 4.18}, "in_HSE06": {"net_spin_moment_mu_B": 0, "atoms": [{"atom": "S211", "bonds_angstrom": {"Al79": 2.177, "Al75": 2.279, "Al76": 2.3}, "bond_angles_degrees": [79.7, 122.4, 136.8], "iao_charge": -0.35}, {"atom": "Al50", "bonds_angstrom": {"O172": 1.747, "O186": 1.773, "O155": 1.808, "O196": 1.82}, "bond_angles_degrees": [87.4, 96.8, 99.1, 106.2, 121.0, 130.9], "iao_charge": 1.35, "iao_charge_in_the_clean_stack": 1.32}, {"atom": "O120", "bonds_angstrom": {"Al73": 1.813, "Al83": 1.825, "Al80": 2.072}, "bond_angles_degrees": [101.3, 105.3, 119.3], "iao_charge": -0.87, "iao_charge_in_the_clean_stack": -0.86}, {"atom": "Al73", "bonds_angstrom": {"O139": 1.786, "O120": 1.813, "O111": 1.833, "O177": 1.852, "O190": 2.071}, "iao_charge": 1.31, "iao_charge_in_the_clean_stack": 1.29}, {"atom": "O144", "bonds_angstrom": {"Al70": 1.689, "Al83": 1.717}, "bond_angles_degrees": [141.8], "iao_charge": -0.95, "iao_charge_in_the_clean_stack": -0.91}, {"atom": "Al79", "bonds_angstrom": {"O150": 1.737, "O128": 1.758, "O148": 1.781, "S211": 2.177}, "bond_angles_degrees": [88.1, 90.6, 104.3, 113.0, 120.2, 143.6], "iao_charge": 1.18, "iao_charge_in_the_clean_stack": 1.31}, {"atom": "O112", "bonds_angstrom": {"Al89": 1.857, "Al107": 1.871, "Al100": 1.871}, "bond_angles_degrees": [89.7, 93.2, 96.5], "iao_charge": -0.92, "iao_charge_in_the_clean_stack": -0.87}, {"atom": "Al99", "bonds_angstrom": {"O154": 1.749, "O129": 1.758, "O122": 1.775, "O184": 1.794}, "bond_angles_degrees": [98.6, 102.1, 104.4, 112.2, 115.4, 120.5], "iao_charge": 1.35, "iao_charge_in_the_clean_stack": 1.33}], "new_bonds_angstrom": {"Al58–O141": 2.09, "Al75–S211": 2.28, "Al76–S211": 2.3, "Al79–S211": 2.18}, "broken_bonds_angstrom": {"Al50–O120": 2.47, "Al73–O144": 3.0, "Al79–O112": 2.94, "Al99–O137": 2.45, "Al100–O145": 2.86, "Al107–O128": 2.8}, "largest_move_of_a_host_atom_angstrom": {"within 5 Å": 0.61, "beyond": 0.81}, "localised_orbitals": [{"eV": -0.49, "spin": "both", "filling": 1.0, "share_on_the_near_atoms": 0.86, "largest_shares": {"S211": 0.55}}], "included_correction_for_periodic_images_eV": 0.0, "near_atoms_angstrom": {"S211": [0.0, 0.0, 0.0], "Al79": [1.27, -1.77, 0.12], "Al75": [-2.22, 0.47, 0.24], "Al76": [1.08, 0.14, -2.03], "O150": [2.37, -0.98, -0.97], "O133": [-0.8, 2.47], "O181": [-1.83, 2.15, -0.25], "O112": [-0.73, -1.81, 2.27], "O182": [-0.29, 1.17, -2.76], "O151": [1.7, 2.3, 1.17], "O148": [0.23, -3.09, -0.47], "O140": [0.55, -1.44, -2.74], "Al60": [-0.84, -2.34, -1.98], "O195": [-2.08, -2.4, -0.58], "Al62": [0.54, 2.11, 2.46], "Al89": [-0.01, -0.43, 3.28], "Al87": [-1.1, 2.53, -1.91], "O128": [2.07, -2.86, 1.23], "O111": [4.13, 1.53, -0.36], "Al100": [-2.23, -1.84, 3.4], "Al107": [0.11, -3.21, 3.2], "Al83": [-4.16, 1.29, -2.03], "O154": [-0.77, -3.92, -2.85], "O129": [-1.39, 4.23, -2.67], "O122": [-1.86, -5.07, -0.56], "O196": [-3.58, 4.06, 0.54], "O184": [0.79, 5.46, -0.86], "O177": [5.29, -0.16, -1.91], "Al99": [-0.69, -5.36, -1.86], "O120": [-5.32, 2.3], "O144": [-5.08, 0.42, -3.18], "Al73": [5.86, 1.3, -0.91], "O139": [-6.23, 0.41, 0.52], "O190": [5.18, 2.73, -2.24], "O172": [-5.52, 2.25, 2.15], "Al50": [-5.26, 3.59, 1.06], "Al70": [6.02, -0.05, -3.54], "Al80": [-6.07, 4.06, -1.83], "O186": [-5.5, 4.93, 2.2], "O155": [6.3, 4.45, -0.05]}}, "change of HSE06's formation energy in a cell of twice the area, eV": 0.06, "higher_forms_without_the_electronic_search": {"r²SCAN": [{"eV_higher": 0.12, "net_spin_moment_mu_B": 0, "new_bonds_angstrom": {"Al49–O129": 2.12, "Al58–O141": 2.1, "Al75–S211": 2.25, "Al76–S211": 2.29, "Al79–S211": 2.18, "Al99–O135": 2.14}, "broken_bonds_angstrom": {"Al79–O112": 2.81, "Al100–O145": 2.78, "Al107–O128": 2.72, "Al108–O135": 2.51}}]}}], "to_add_to_HSE06's_formation_energies_eV": {"with S from monolayer MoS₂ that is in equilibrium with the element Mo": 1.45, "with O from amorphous Al₂O₃ that is in equilibrium with the element Al": -5.04}, "charges_tried_and_not_held": {"HSE06": {"+5": "a hole lay in the stack's own filled states, wholly or in part", "+3": "a hole lay in the stack's own filled states, wholly or in part"}, "r²SCAN": {"+6": "a hole lay in the stack's own filled states, wholly or in part", "+5": "a hole lay in the stack's own filled states, wholly or in part", "+3": "a hole lay in the stack's own filled states, wholly or in part"}}, "agreement_of_the_functionals": {"formation_energies_of_one_sign": "5 of 5"}, "run_times": ["r²SCAN relaxation in our DFT code (210 atoms): 71 s on 16 vCPUs (AMD EPYC).", "search of the defect's forms with the learned potential PET-MAD, 2 runs (210 atoms): 222 to 285 s each on 16 vCPUs (AMD EPYC).", "r²SCAN single point with a search for lower states in our DFT code (210 atoms): 210 s on 16 vCPUs (AMD EPYC).", "r²SCAN rough single points on the proposed forms in our DFT code, 4 runs (210 atoms): 61 to 104 s each on 16 vCPUs (AMD EPYC 9755, Intel Xeon 6975P-C).", "r²SCAN relaxation in our DFT code, 36 runs (210 atoms): 13 to 37 s each on one H100.", "relaxations with a learned potential, and not DFT, 6 runs (210 atoms): 9 to 23 s each on one shared H100.", "r²SCAN single point with a search for lower states in our DFT code, 4 runs (210 atoms): 14 to 18 s each on one H100.", "HSE06 relaxation in our DFT code (210 atoms): 489 s on 16 vCPUs (AMD EPYC).", "HSE06 single point with a search for lower states in our DFT code (210 atoms): 40 s on one H200.", "HSE06 relaxation in our DFT code, 14 runs (210 to 420 atoms): 18 to 121 s each on one H100.", "HSE06 single point with a search for lower states in our DFT code, 6 runs (210 atoms): 33 to 41 s each on one H100.", "HISS single point with a search for lower states in our DFT code, 5 runs (210 atoms): 52 to 89 s each on one H100.", "HISS single point with a search for lower states in our DFT code (210 atoms): 93 s on one H200.", "TASK single point with a search for lower states in our DFT code, 5 runs (210 atoms): 15 to 23 s each on one H100.", "TASK single point with a search for lower states in our DFT code (210 atoms): 315 s on 16 vCPUs (AMD EPYC).", "HSE06 relaxation in our DFT code (420 atoms): 94 s on one H200."]}